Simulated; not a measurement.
{"material": "amorphous SiO₂/largely crystalline HfO₂ with an oxide layer of 75% Sm and 25% Ga", "family": "dipole layers between amorphous silica and largely crystalline hafnia", "design": {"dopant": "Sm", "codopant": "Ga", "share": 25}, "added_cations_1e14_per_cm2": {"Ga": 1.81, "Sm": 5.44}, "method": "Learned potentials made this structure. NEP89 quenched the two films, and PET-MAD relaxed them, and then, with every mass set to 25 u, melted the middle of the stack at 5000 K, held it at 3200 K for 4.5 ps, cooled it to 1400 K in 9 ps and then to 100 K, and relaxed it. r²SCAN in our DFT code at 500 eV (PAW, Γ point, dipole correction) then relaxed it for up to 12 steps, towards 0.12 eV/Å. Atoms tagged 0 stayed where the potentials put them, and those tagged 2 moved as one body. The undoped stacks' and crystalline oxides' values were calculated beforehand in our DFT code, with the same PAW files. A threshold shift is the vacuum step of a blank, which is the same stack with a layer of HfO₂, less this stack's. The learned potential is poor for open 4f shells, so it melted Y in place of Sm, and only the DFT relaxation tells the two apart. There Sm is trivalent, with its 4f electrons held in the core, so their levels are left out of the gap.", "check_against_measurements": "This method missed its check: for six elements, differences between mean shifts were 0.32 V off, where 0.25 was allowed and predicting no change gives 0.44. That supports a large change's direction, and not its size. The other quantities are unchecked. No measured shift was compared for Ga. No measured shift was compared for Sm.", "limits": "There is no silicon channel, gate metal or fixed charge, and the layer was put at the interface by hand. The potentials have no explicit long-range electrostatics. PET-MAD's energies favour large dipoles more than r²SCAN's do, so it probably exaggerates differences between layers. The slab's free faces can set its gap. The melt's height is fixed by an assumed volume for each oxide, which the added thickness mostly repeats.", "note": "This is one small glass. Its step scatters from glass to glass by 0.6 to 1.2 V, depending on the layer, so only the mean of many is a prediction. A state's shares are as our DFT code divides it among the atoms, and another division would give other shares.", "caution": "Some of these results are doubtful; see the notes after them.", "zero_of_the_shifts": "The blank only adds HfO₂ to HfO₂, which should shift nothing, yet its vacuum step lies 0.26 ± 0.05 V from that of the stack with no layer, for an unknown cause. So the zero of these shifts is unsure by about that much, and those from the blank were mostly more negative than the measured ones.", "threshold_shift_of_all_cells_V": {"mean": -0.354, "standard_error": 0.072, "cells": 126, "mean_from_the_stack_with_no_layer": -0.102}, "r2SCAN": {"vacuum_step_hafnia_less_silica_eV": -1.105, "slab_gap_eV": 4.014, "highest_filled_state_shares": {"O": 0.95, "Si": 0.01, "Hf": 0.01, "Sm": 0.03, "Ga": 0.0}, "lowest_empty_state_shares": {"O": 0.48, "Si": 0.01, "Hf": 0.5, "Sm": 0.01, "Ga": 0.0}, "threshold_shift_V": -1.28, "largest_force_left_eV_per_angstrom": 0.296, "dopants": {"Ga": {"effective_coordination_number": 3.94, "oxygen_bond_angstrom": 1.845, "share_of_its_oxygens_on_Si": 0.12, "share_of_its_oxygens_on_Hf": 0.5}, "Sm": {"effective_coordination_number": 5.17, "oxygen_bond_angstrom": 2.323, "share_of_its_oxygens_on_Si": 0.56, "share_of_its_oxygens_on_Hf": 0.44}}, "Si_O_Si_bridges": 40, "oxygens_on_one_Si": 16, "O_O_bonds": 0}, "structure_from_the_learned_potentials": {"cell_angstrom": [10.5, 10.5, 29.0], "elements": "O Si Si Si O O O Si O O O Si Si O Si O Si Si Si O Si O O Si O O O Si Si O O O O O Si O O Si O O Si O O O O Si O O Si O O O O Si O Si O O O Si Si O O Si O O O O O O O O Hf O O Hf O O O O Hf O O Hf Hf O Hf O O O Hf O Hf O O O O O Hf O Hf O O O Hf O O Hf O O Hf Hf O O Hf O O O O Hf Hf O O O O Hf O Hf O O Hf O O O Hf O O O Hf O Hf O O Hf O Sm O O O Sm O O O O Sm Sm O Sm Ga Ga O Sm O O", "tags": "11100011111001000110111001011001110001011000001100101011000001110010000121212211121221122211111221212111221211112122221122111122221211222222112111111111111111111111", "positions_angstrom": [[5.213, 7.68, 12.859], [3.661, 4.783, 11.244], [6.727, 6.987, 9.027], [1.159, 3.825, 5.9], [6.919, 7.622, 5.915], [6.469, 1.469, 6.137], [10.022, 4.468, 9.924], [8.08, 2.917, 11.863], [4.815, 4.287, 12.282], [7.539, 10.086, 10.883], [4.021, 9.059, 11.047], [8.874, 3.632, 6.225], [10.361, 4.846, 8.4], [3.309, 2.335, 16.023], [3.841, 4.795, 5.703], [1.033, 4.197, 7.486], [7.846, 0.888, 6.814], [7.017, 0.75, 9.928], [3.917, 10.32, 10.054], [4.77, 3.497, 5.304], [8.914, 5.528, 10.614], [2.225, 4.527, 11.966], [9.356, 2.195, 12.47], [8.081, 8.376, 6.799], [1.217, 0.791, 8.136], [8.303, 4.534, 11.752], [1.856, 8.238, 7.317], [4.762, 7.659, 11.324], [0.81, 10.393, 9.412], [8.982, 2.022, 6.518], [10.392, 9.069, 8.769], [3.771, 7.268, 18.251], [6.035, 7.557, 10.353], [9.506, 6.87, 11.217], [2.26, 1.358, 7.034], [3.602, 4.779, 7.302], [3.718, 9.927, 8.527], [5.871, 4.193, 13.496], [2.317, 4.683, 5.111], [7.44, 2.226, 10.542], [6.473, 7.293, 13.798], [7.567, 8.204, 8.358], [1.594, 2.268, 5.885], [10.159, 4.002, 5.273], [4.715, 6.122, 5.382], [6.066, 3.047, 6.188], [3.795, 6.393, 11.017], [5.303, 0.708, 10.015], [0.318, 7.854, 7.793], [0.245, 6.421, 8.566], [10.325, 0.244, 10.606], [8.157, 9.908, 6.258], [6.321, 7.804, 15.287], [4.162, 3.597, 8.245], [6.911, 2.943, 13.058], [6.876, 5.499, 16.966], [7.372, 3.883, 5.663], [3.384, 2.216, 7.846], [7.768, 0.681, 8.4], [3.17, 9.232, 7.15], [5.41, 7.195, 6.392], [3.903, 3.998, 9.81], [7.716, 5.811, 9.52], [3.116, 1.075, 14.972], [5.585, 6.609, 7.907], [2.811, 0.039, 6.257], [2.297, 0.268, 10.382], [9.612, 7.793, 6.672], [8.996, 4.578, 7.548], [4.389, 8.449, 6.46], [5.712, 3.369, 7.759], [7.928, 7.733, 13.238], [4.14, 10.468, 23.46], [3.239, 7.874, 15.624], [5.613, 10.469, 22.075], [2.037, 10.343, 19.618], [2.848, 8.726, 23.832], [8.133, 6.968, 21.881], [7.213, 6.835, 17.854], [6.906, 8.87, 20.212], [1.344, 3.244, 15.613], [8.136, 3.468, 21.882], [9.332, 8.179, 19.431], [4.14, 3.469, 23.463], [6.724, 5.222, 22.367], [10.075, 10.218, 16.465], [2.518, 3.402, 19.327], [5.608, 6.97, 22.073], [0.041, 1.718, 23.883], [0.041, 8.72, 23.886], [5.745, 0.745, 18.547], [9.109, 2.916, 18.77], [7.533, 3.435, 19.675], [0.014, 0.277, 19.203], [1.779, 5.199, 20.0], [2.887, 10.47, 21.875], [5.288, 8.718, 23.888], [3.898, 10.432, 18.869], [9.392, 3.468, 23.464], [9.404, 7.648, 15.794], [1.474, 5.223, 22.361], [1.8, 1.768, 20.237], [1.177, 2.685, 17.716], [0.258, 4.33, 14.29], [1.478, 1.721, 22.36], [0.356, 6.972, 22.07], [2.661, 4.841, 14.977], [6.728, 1.719, 22.368], [4.403, 2.569, 18.843], [5.717, 9.635, 17.291], [3.793, 9.093, 17.132], [1.975, 7.045, 19.051], [5.612, 3.47, 22.076], [7.075, 5.285, 20.289], [1.477, 8.721, 22.359], [0.361, 10.471, 22.07], [0.039, 5.22, 23.886], [5.286, 5.22, 23.889], [1.531, 8.581, 20.338], [4.816, 3.437, 16.967], [9.39, 6.97, 23.463], [8.138, 10.463, 21.883], [1.404, 6.537, 17.218], [2.652, 10.33, 15.868], [5.283, 5.502, 16.492], [8.784, 10.015, 19.896], [2.885, 3.471, 21.879], [9.395, 10.467, 23.462], [8.099, 5.222, 23.837], [8.101, 1.721, 23.838], [9.995, 1.507, 17.661], [2.845, 5.225, 23.832], [5.964, 1.736, 16.853], [1.875, 9.057, 17.966], [6.726, 8.72, 22.366], [2.881, 6.979, 21.877], [0.36, 3.472, 22.071], [2.849, 1.722, 23.832], [4.137, 6.971, 23.461], [5.289, 1.719, 23.889], [3.298, 6.097, 16.414], [3.152, 4.443, 17.67], [8.099, 8.719, 23.839], [7.701, 7.138, 19.757], [6.761, 1.659, 20.175], [0.896, 8.42, 15.786], [10.036, 2.163, 15.699], [10.427, 10.206, 13.376], [8.003, 5.129, 15.936], [0.762, 1.377, 12.222], [6.641, 4.154, 17.967], [7.867, 0.06, 14.84], [5.402, 3.497, 14.869], [0.815, 6.983, 13.924], [6.248, 1.401, 14.658], [9.208, 6.068, 14.376], [4.354, 0.74, 14.037], [7.805, 8.928, 16.442], [1.594, 5.409, 13.489], [9.636, 0.517, 14.824], [6.581, 5.624, 13.69], [9.079, 8.963, 11.801], [7.971, 0.23, 18.264], [1.829, 1.786, 14.186]]}, "structure_after_r2SCAN": {"cell_angstrom": [10.5, 10.5, 29.0], "elements": "O Si Si Si O O O Si O O O Si Si O Si O Si Si Si O Si O O Si O O O Si Si O O O O O Si O O Si O O Si O O O O Si O O Si O O O O Si O Si O O O Si Si O O Si O O O O O O O O Hf O O Hf O O O O Hf O O Hf Hf O Hf O O O Hf O Hf O O O O O Hf O Hf O O O Hf O O Hf O O Hf Hf O O Hf O O O O Hf Hf O O O O Hf O Hf O O Hf O O O Hf O O O Hf O Hf O O Hf O Sm O O O Sm O O O O Sm Sm O Sm Ga Ga O Sm O O", "tags": "11100011111001000110111001011001110001011000001100101011000001110010000121212211121221122211111221212111221211112122221122111122221211222222112111111111111111111111", "positions_angstrom": [[5.0, 7.517, 12.804], [3.495, 4.767, 11.139], [6.714, 6.983, 9.028], [1.159, 3.825, 5.9], [6.919, 7.622, 5.915], [6.469, 1.469, 6.137], [10.002, 4.43, 9.908], [7.822, 2.844, 11.758], [4.412, 4.372, 12.414], [7.362, 10.16, 10.887], [3.988, 9.032, 11.007], [8.874, 3.632, 6.225], [10.361, 4.846, 8.4], [3.339, 1.782, 15.917], [3.841, 4.795, 5.703], [1.033, 4.197, 7.486], [7.846, 0.888, 6.814], [6.904, 0.783, 9.855], [3.839, 10.316, 10.056], [4.77, 3.497, 5.304], [8.882, 5.451, 10.607], [2.017, 4.356, 11.649], [8.794, 1.877, 12.571], [8.081, 8.376, 6.799], [1.217, 0.791, 8.136], [8.323, 4.414, 11.757], [1.856, 8.238, 7.317], [4.642, 7.593, 11.252], [0.765, 10.442, 9.425], [8.982, 2.022, 6.518], [10.392, 9.069, 8.769], [3.799, 6.679, 18.161], [5.983, 7.499, 10.356], [9.462, 6.739, 11.312], [2.26, 1.358, 7.034], [3.602, 4.779, 7.302], [3.718, 9.927, 8.527], [5.578, 4.073, 13.47], [2.317, 4.683, 5.111], [7.327, 2.308, 10.327], [6.246, 7.142, 13.758], [7.567, 8.204, 8.358], [1.594, 2.268, 5.885], [10.159, 4.002, 5.273], [4.715, 6.122, 5.382], [6.066, 3.047, 6.188], [3.648, 6.365, 10.859], [5.196, 0.761, 10.0], [0.318, 7.854, 7.793], [0.245, 6.421, 8.566], [10.209, 0.439, 10.495], [8.157, 9.908, 6.258], [6.035, 7.655, 15.243], [4.162, 3.597, 8.245], [6.501, 2.941, 12.713], [6.942, 4.875, 16.806], [7.372, 3.883, 5.663], [3.384, 2.216, 7.846], [7.768, 0.681, 8.4], [3.17, 9.232, 7.15], [5.41, 7.195, 6.392], [3.96, 3.955, 9.803], [7.694, 5.793, 9.531], [3.21, 0.547, 14.819], [5.585, 6.609, 7.907], [2.811, 0.039, 6.257], [2.225, 0.202, 10.374], [9.612, 7.793, 6.672], [8.996, 4.578, 7.548], [4.389, 8.449, 6.46], [5.712, 3.369, 7.759], [7.696, 7.57, 13.183], [4.128, 9.898, 23.303], [3.248, 7.256, 15.521], [5.6, 9.899, 21.918], [2.043, 9.795, 19.441], [2.836, 8.156, 23.675], [8.121, 6.398, 21.724], [7.34, 6.19, 17.683], [6.931, 8.303, 20.061], [1.447, 2.699, 15.546], [8.124, 2.898, 21.725], [9.321, 7.646, 19.229], [4.128, 2.899, 23.306], [6.712, 4.652, 22.209], [10.138, 9.748, 16.355], [2.552, 2.83, 19.227], [5.596, 6.4, 21.916], [0.029, 1.148, 23.726], [0.029, 8.15, 23.728], [5.74, 0.244, 18.416], [9.226, 2.447, 18.766], [7.569, 2.876, 19.557], [0.021, -0.278, 19.068], [1.8, 4.629, 19.884], [2.875, 9.9, 21.717], [5.276, 8.148, 23.731], [3.861, 9.982, 18.65], [9.38, 2.898, 23.306], [9.325, 7.123, 15.608], [1.462, 4.653, 22.204], [1.806, 1.206, 20.104], [1.245, 2.068, 17.63], [0.364, 3.522, 13.842], [1.466, 1.151, 22.202], [0.344, 6.402, 21.913], [2.573, 4.343, 14.88], [6.716, 1.149, 22.211], [4.467, 2.078, 18.764], [5.792, 8.978, 17.496], [3.9, 8.516, 16.996], [2.009, 6.493, 18.976], [5.6, 2.9, 21.919], [7.054, 4.722, 20.126], [1.464, 8.151, 22.201], [0.349, 9.901, 21.912], [0.027, 4.65, 23.728], [5.274, 4.65, 23.732], [1.519, 8.042, 20.187], [4.846, 2.88, 16.866], [9.378, 6.4, 23.305], [8.126, 9.893, 21.725], [1.404, 5.954, 17.166], [2.864, 9.754, 15.691], [5.309, 4.973, 16.491], [8.784, 9.472, 19.75], [2.873, 2.901, 21.721], [9.383, 9.897, 23.305], [8.087, 4.652, 23.679], [8.089, 1.151, 23.68], [10.002, 1.023, 17.593], [2.833, 4.655, 23.675], [5.902, 1.13, 16.639], [1.959, 8.486, 17.818], [6.714, 8.15, 22.209], [2.869, 6.409, 21.719], [0.348, 2.902, 21.913], [2.837, 1.152, 23.674], [4.125, 6.401, 23.304], [5.277, 1.149, 23.731], [3.303, 5.533, 16.366], [3.11, 3.813, 17.5], [8.087, 8.149, 23.682], [7.711, 6.577, 19.592], [6.785, 1.102, 20.04], [0.912, 7.86, 15.7], [10.064, 1.742, 15.647], [10.359, 10.075, 13.192], [7.956, 4.517, 15.652], [0.494, 1.628, 12.302], [6.763, 3.5, 17.766], [7.905, -0.358, 14.75], [5.272, 3.17, 14.768], [0.742, 6.404, 13.835], [6.397, 1.134, 14.281], [9.055, 5.666, 14.023], [4.441, 0.365, 13.837], [7.801, 8.511, 16.366], [1.554, 4.887, 13.366], [9.669, 0.101, 14.775], [6.349, 5.468, 13.705], [8.947, 8.945, 11.762], [8.03, -0.199, 18.136], [1.872, 1.244, 14.126]]}, "notes_on_the_results": {"known_limit": "Where our DFT code holds a lanthanide's 4f shell in the core, it uses pslibrary's PAW files with an added f projector. That projector was set by agreement with VASP, so a repeat in VASP isn't wholly independent. "}, "run_times": ["melt and quench of 2 cells with the learned potential PET-MAD, 64 runs (164 atoms): 3,313 to 5,301 s each on 4 vCPUs (AMD EPYC, Intel Xeon).", "r²SCAN relaxation in our DFT code, 128 runs (164 atoms): 157 to 1,051 s each on 16 vCPUs (AMD EPYC, Intel Xeon).", "HSE06 single point in our DFT code, 4 runs (164 atoms): 526 to 1,251 s each on 16 vCPUs (AMD EPYC, Intel Xeon)."]}